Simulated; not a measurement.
{"formula": "Li4NiOsO6", "space_group": "C2", "property": "refractive index and optical absorption", "method": {"name": "r²SCAN+U by independent particles, moved to HSE06's gap, without excitons, local fields, phonons or spin–orbit coupling", "program": "dft", "known_error": "Our tests don't cover a spectrum that fails its checks."}, "notes": ["The remaining notes are on the crystal's structure and ground state.", "The magnetic orders were compared without spin–orbit coupling, which is strong on Os, and can change which is lowest.", "r²SCAN+U can choose the wrong magnetic order, or give one to a crystal that really has none."], "caution": "Some of these results are doubtful; see the notes after them.", "structure": {"cell": {"a": 5.071, "b": 8.829, "c": 5.033, "beta": 109.72}, "sites": [["Li", "2a", 0, 0, 0], ["Li", "2a", 0, 0.3175, 0], ["Li", "2a", 0, 0.6764, 0], ["Li", "2b", 0, 0.1672, 0.5], ["Ni", "2b", 0, 0.8291, 0.5], ["Os", "2b", 0, 0.497, 0.5], ["O", "4c", 0.2296, 0.6562, 0.7354], ["O", "4c", 0.2348, 0.4936, 0.2751], ["O", "4c", 0.2393, 0.3422, 0.7384]], "relaxed_in": "r²SCAN+U (U = 2.4 eV on Ni)", "starting_structure": "a calculated one from the Open Quantum Materials Database"}, "values": {"refractive_index_at_589_nm": null, "onset_of_direct_absorption_at_1_per_μm_eV": null}, "ground_state": {"method": "r²SCAN+U", "program": "dft", "energy_above_hull_meV_per_atom": 4, "magnetic_order": "antiferromagnetic"}, "notes_on_the_results": {"notes": ["The unshifted direct gap is under 0.15 eV. The dipoles grow as one over that gap, and a shift doesn't shrink them, so the absorption near the edge can be far too high. So none of the figures in these notes is given as a value.", "Optical spectrum by independent particles, in the DFT code with r²SCAN+U, without excitons, local fields, phonons or spin–orbit coupling. Every transition is moved up by 0.54 eV, which makes the least direct gap 0.64 eV, as in HSE06. That is also its band gap.", "The transition across r²SCAN+U's least direct gap is weak: its Kane energy 2|p|²/m is 0.02 eV, as a mean over polarisations. No transition at that point up to 3.0 eV higher has a mean Kane energy of 1 eV. But absorption is strong just above that gap, from transitions at other k-points, so this one doesn't describe the edge, which is given no Kane energy.", "Averaged over polarisations, absorption reaches 1 per μm (10⁴ cm⁻¹) at 0.64 eV, which is at the band gap of 0.64 eV, and 10 per μm at 0.66 eV. At 589 nm (2.10 eV) it is 23 per μm.", "Up to 8 eV, the mean ε₂, smoothed by 0.1 eV, has peaks of 58 at 0.7 eV, 4.7 at 1.9 eV, 4.0 at 4.2 eV and 2.3 at 6.2 eV.", "With the ions held, the mean permittivity is 20.64 in the static limit, for a long-wave index of 4.54 and a birefringence of 3.899. At 589 nm the mean refractive index is 1.54 (0.52 at 8° from a, 2.20 along b and 2.16 nearly perpendicular to the ab plane), with a birefringence of 1.679. That photon's energy lies above the direct gap, so the index there is the real part of a complex one, and can change fast with the wavelength. The mean index doesn't rise from 656 nm to 486, where it is 2.08 and 2.01, so it has no Abbe number.", "Sunlight (AM1.5G) offers 61.1 mA/cm² above the band gap of 0.64 eV, of which a film 500 nm thick on a mirror, with no reflection at its front, absorbs 55.6. With only the radiative loss of a perfect absorber with that gap, the film's efficiency would be 18.8%.", "The shift exceeds the gap that it corrects, so the strength of the absorption near the edge is uncertain. In a magnet one shift for all transitions is crude, and those within an ion's own shell, which colour many such crystals, are missing. If p, d or f levels of Os form a band edge, spin–orbit coupling mixes them, which can brighten a weak or forbidden transition, though not one that parity forbids.", "HSE06 can hold up moments and open a false gap in a compound of a 4d or 5d metal that is really a metal, as many ruthenates and molybdates are.", "The remaining notes are on the crystal's structure and ground state.", "The crystal has moments on Os, which has no U, and in our tests on such compounds so narrow a gap in r²SCAN+U was typically a seventh of HSE06's."]}, "run_times": {"this_property": ["HSE06 single point with band energies, 3 runs (24 atoms, 32 k-points, spin-polarised): from 50 s (bands at 6 k-points) to 64 s (bands at 5 k-points) on 16 vCPUs (AMD EPYC), summing to 2.8 min.", "PBEsol+U single point, 6 runs (24 atoms, 12 k-points, spin-polarised): 15 to 19 s each on 4 vCPUs, summing to 1.8 min.", "PBEsol+U search for the lowest filling of the orbitals (24 atoms, 12 k-points, spin-polarised, light settings): 82 s on 4 vCPUs (Intel Xeon).", "r²SCAN+U single point with independent-particle optics (24 atoms, 500 k-points, 157 bands, k·p interpolation between the k-points, spin-polarised): 2.5 min on 16 vCPUs (AMD EPYC).", "r²SCAN+U single point with independent-particle optics (24 atoms, 500 k-points, 1 k-point for the optics, 47 empty bands, spin-polarised): 2.0 min on 16 vCPUs (Intel Xeon).", "Together these used 2.2 vCPU-hours."]}}